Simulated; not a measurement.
{"formula": "KPtTeO6", "space_group": "P312", "property": "Bader charges", "method": {"name": "r²SCAN, with Bader's analysis of the density", "program": "our DFT code", "known_error": "In our tests on over 100 crystals, our DFT code's and VASP's mean charges of an element differed by 0.01 e in the median, and by about 0.3 e at most, in perchlorates, where our DFT code's match a calculation with all the electrons."}, "notes": ["Sites are numbered by element in the order of the structure's list, and are given only where an element's atoms differ by 0.05 e or more.", "A range is over the atoms of one site, which the magnetic order or its distortion makes unlike.", "A Bader charge is not an oxidation state: in a salt it's usually smaller, and in an alloy it also counts how the atoms share the space.", "Our own script averages the atoms' charges, and gives any maximum of the density on a bond between two like atoms of a non-metal or metalloid to those atoms.", "Electrons between the atoms, as in an electride, count as an atom's unless the density has a maximum there.", "The values leave out spin–orbit coupling.", "The remaining notes are on the crystal's structure and ground state.", "The ground state's two gaps alone don't show whether spin–orbit coupling has inverted the bands.", "Without a U, r²SCAN can turn an insulating oxide or halide with moments into a metal.", "r²SCAN can give a metal moments that are too large, or that the real one lacks, and can choose the wrong order."], "caution": "The crystal's structure or ground state is in some doubt; see the notes after the results.", "values": {"mean_charges_e": {"K": 0.9, "Pt": 1.82, "Te": 3.32, "O": -1.01}, "charges_of_unlike_sites_e": {"O": {"from": -1.03, "to": -0.95}}, "mean_basin_volumes_Å3": {"K": 20.8, "Pt": 12.2, "Te": 9.0, "O": 15.6}}, "structure": {"cell": {"a": 5.207, "c": 6.022}, "sites": [["K", "1a", 0, 0, 0], ["Pt", "1d", "1/3", "2/3", 0.5], ["Te", "1f", "2/3", "1/3", 0.5], ["O", "6l", 0.3768, 0.0047, 0.68]], "relaxed_in": "r²SCAN", "starting_structure": "a calculated one from the Alexandria database"}, "ground_state": {"method": "r²SCAN", "program": "our DFT code", "energy_above_hull_meV_per_atom": 34, "magnetic_order": "ferromagnetic", "kind_of_order_is_decided_in_this_method": false}, "notes_on_the_results": {"notes": ["The basins leave out 4% of the cell, where the density is under 0.001 electrons per bohr³.", "The remaining notes are on the crystal's structure and ground state.", "The magnetic order is undecided, since the lowest states are too close to rank with confidence.", "A distortion to a lower symmetry strains the crystal by up to 1.6% and shifts atoms by up to 0.04 Å, which is averaged out in the structure that is given."]}, "run_times": {"this_property": ["Our DFT code, r²SCAN single point with Bader charges (9 atoms, 700 k-points, spin-polarised): 93 s on 16 vCPUs (Intel Xeon)."]}}